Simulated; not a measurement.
{"formula": "Ba2P2Se6", "space_group": "P2_1/c", "property": "point defect", "of": {"defect": "Se vacancy", "site": ["Se", "4e", 0.3257, 0.5175, 0.2571]}, "method": {"name": "DD-RSH-CAM supercell at one k-point, with the atoms held where r²SCAN+rVV10 left them after a search in PBEsol, and corrected for its size", "program": "VASP 6.6.1, with our DFT code for the band gap and the permittivities, and pydefect 0.10.1 for the correction", "known_error": "Seven anion vacancies' levels were 0.2 eV from measured ones on average."}, "notes": ["The remaining notes are on the crystal's structure and ground state.", "The gap in r²SCAN+rVV10 is typically 20 to 30% too narrow, by our tests."], "caution": "Some of these results are doubtful; see the notes after them.", "structure": {"cell": {"a": 7.045, "b": 7.857, "c": 12.437, "beta": 123.68}, "sites": [["Ba", "4e", 0.2099, 0.0921, 0.2499], ["P", "4e", 0.1049, 0.6117, 0.0598], ["Se", "4e", 0.1455, 0.2022, 0.9633], ["Se", "4e", 0.2839, 0.7063, 0.9734], ["Se", "4e", 0.3257, 0.5175, 0.2571]], "relaxed_in": "r²SCAN+rVV10", "starting_structure": "a measured one from the Crystallography Open Database"}, "values": {"host_band_gap_eV": 3.62, "stable_charges": [2, 1, 0], "transition_levels": [{"charges": "+2/+1", "above_valence_band_eV": 0.41, "below_conduction_band_eV": 3.21}, {"charges": "+1/0", "above_valence_band_eV": 0.66, "below_conduction_band_eV": 2.96}]}, "ground_state": {"method": "r²SCAN+rVV10", "program": "our DFT code", "energy_above_hull_meV_per_atom": 0, "magnetic_order": "none"}, "notes_on_the_results": {"notes": ["Charges from +2 to −2 were calculated, in a supercell of 60 atoms whose images lie 10.6 Å apart. There, at one mean-value k-point, away from Γ, VASP relaxed eleven defect structures with PBEsol, and then, with r²SCAN+rVV10, the best at each charge that the defect held. A relaxation stops, often at its first step in the second functional, once it is predicted to gain under 4 meV more in the first or 8 meV in the second, and that gain is counted. One that runs out of steps may have up to 50 meV left. The size correction (after Kumagai and Oba) uses a static permittivity of 8.8 to 10.3 by axis. Of three sites it is on the one that is lowest at a charge of 0, by 0.05 and 0.09 eV in PBEsol. Its other charges were started only there, and on another site its levels may differ.", "VASP then ran DD-RSH-CAM on three of the defect's structures and on the perfect cell, with the atoms held. Those are the states that were stable in r²SCAN or might become so, and the hybrid hasn't tested any other charge. The valence-band top is the perfect cell's highest level, moved by r²SCAN's step from its k-point to the true top, and the gap of 3.6 eV is DD-RSH-CAM's by our DFT code. DD-RSH-CAM's share of exact exchange falls from 100% at short range to 18% at long range, which is the inverse of the crystal's electronic permittivity, and is half way between at 0.4 Å.", "As the Fermi level rises through the gap, the defect's charge goes from +2 to +1, then 0. (+2/+1) lies 0.41 eV above the valence-band top and 3.21 eV below the conduction-band bottom. (+1/0) lies 0.66 eV above the valence-band top and 2.96 eV below the conduction-band bottom. No negative state was found to be stable in the gap.", "Counting from the valence-band top, the study from r²SCAN+rVV10's energies, in HSE06's gap of 3.1 eV, has (+2/+1) at 0.06 eV; (+1/0) at 0.40 eV. That puts (+2/+1) 3.07 eV and (+1/0) 2.73 eV below HSE06's conduction-band bottom.", "At a charge of 0, its nearest P (at first 2.18 Å away) moves about 0.3 Å inwards. At a charge of +1, with one unpaired electron and 77% of the atoms' spin on one P and two Se, its nearest P (at first 2.18 Å away) moves by under 0.05 Å on average. At a charge of +2, its nearest P (at first 2.18 Å away) moves about 0.9 Å outwards, and one P and one Se have formed a bond of 2.50 Å.", "The remaining notes are on the crystal's structure and ground state.", "Learned potentials relaxed some other structures of this formula and put them higher, and DFT didn't calculate them, so one may still be lower."]}, "run_times": {"this_property": ["Our DFT code, r²SCAN DFPT permittivity and Born charges with their ground state (20 atoms, 36 k-points, further k-points of its own for the field's response): 67 s on 16 vCPUs (AMD EPYC).", "Our DFT code, RPA@r²SCAN dielectric matrix at one q-point with its ground state (20 atoms, 2 k-points, 2,389 empty bands, 100 eV screening cutoff): 1.9 min on 16 vCPUs (AMD EPYC).", "Our DFT code, DD-RSH-CAM single point (20 atoms, 24 k-points): 2.8 min on 32 vCPUs (AMD EPYC).", "Our DFT code, DD-RSH-CAM's screened stand-in single point with band energies (20 atoms, 24 k-points, bands at 3 k-points): 3.9 min on 32 vCPUs (AMD EPYC).", "Our DFT code, r²SCAN single point, 2 runs (20 atoms): 11 s (24 k-points) and 58 s (72 k-points) on 4 vCPUs (Intel Xeon).", "Our DFT code, r²SCAN single point with band energies, 2 runs (20 atoms, 24 k-points): 19 s (bands at 65 k-points) and 27 s (bands at 55 k-points) on 16 vCPUs (AMD EPYC).", "Our DFT code, r²SCAN single point with band energies, 2 runs (20 atoms): 26 s (24 k-points, bands at 15 k-points) and 27 s (36 k-points, bands at 4 k-points) on 4 vCPUs.", "Our DFT code, HSE06 single point with band energies (20 atoms, 24 k-points, bands at 3 k-points): 3.5 min on 32 vCPUs (AMD EPYC).", "Our DFT code, r²SCAN DFPT Γ-point phonons, permittivity and Born charges with their ground state (20 atoms, 36 k-points, further k-points of its own for the field's response): 2.4 min on 16 vCPUs (AMD EPYC).", "pydefect, finite-size charge corrections, 11 runs: 2 to 3 s each on 4 vCPUs (AMD EPYC), summing to 27 s.", "Its runs, timed or not, include those on the perfect crystal, and the semilocal search for the defect's structures."]}}